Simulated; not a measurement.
{"step": "Ga• + NH₃ → Ga–NH₂ + H", "site": "a dangling bond on Ga, backed by three N", "place": "0.9 Å into the Al₀.₂₅Ga₀.₇₅N from interface 1, the Ga face, (0001), of Al₀.₂₅Ga₀.₇₅N under Al₂O₃", "stack": "Al₂O₃ on Al₀.₂₅Ga₀.₇₅N(0001)", "series": ["a molecule that passivates one dangling bond and frees an H atom (at H159, a dangling bond on Ga, backed by three N) in a stack of Al₂O₃ on Al₀.₂₅Ga₀.₇₅N(0001), by the molecule", "X• + NH₃ → X–NH₂ + H (X is the site's own atom), at the dangling bond that H159 leaves in a stack of Al₂O₃ on Al₀.₂₅Ga₀.₇₅N(0001), and in stacks of the same bonding, by the channel's share of Al"], "model": "The clean cell has 285 atoms and is 11.5 × 11.5 Å in the plane. It repeats 13 Å of Al₀.₂₅Ga₀.₇₅N and 11 Å of amorphous Al₂O₃, with no vacuum. The cell is a periodic stack of 13 Å of Al₀.₂₅Ga₀.₇₅N(0001), at GaN's r²SCAN lattice in the plane, and 11 Å of amorphous Al₂O₃, of about 3.2 g/cm³. The alloy's Al atoms lie at random, while its band edges are those of an ordered crystal. The channel's two faces have 12 N–Al, 10 Ga–O, 4 Al–O, 3 N–H and 1 Ga–H bonds. The film has just enough oxygen to close every shell. The learned potentials NEP89 and PET-MAD melted the film and cooled it over about 110 ps, with restraints that kept the faces' chosen bonds, the layers and a small dipole, and hindered its crystallising. It was chosen from several such quenches for a clean gap and a weak field in the channel, in r²SCAN, as Al₂O₃ on GaN(0001), whose elements were then changed. r²SCAN made and undid 24 defects in it, to let it settle, and relaxed its atoms and its period. A real interface has many local structures, and this is only one model. The disorder of so small a cell leaves a built-in field of about 0.6 V/nm in the film, in HSE06, which shifts its levels with depth. The Al₂O₃ has partly ordered, following the crystal, with its O in five planes, so it is no true glass, though its band edges are taken as the glass's.", "method": "Plane-wave PAW DFT in our DFT code, with waves that fade out about a cutoff of 510 eV and end at 561, the one k-point (¼, ¼, ¼) and 0.01 eV of Gaussian smearing. A model of springs sketched routes for this step, with its possible partners and the sides from which they meet. A learned potential followed those, and proposed 2 routes. The meta-GGA r²SCAN took a single point at each one's top, and relaxed the ends of each, with all atoms free in a fixed lattice. It ran a climbing-image nudged elastic band of five inner images on 2 of them, and the one with about the lowest top is given, with a preference for the named bonds and for low ends. The screened hybrid HSE06 then relaxed that route's ends and band again. The values in the double range-separated hybrid HISS and the long-range corrected hybrid LC-ωPBE are single points on HSE06's structures. The values in r²SCAN+rVV10 and the GGA RPBE are single points on r²SCAN's structures. The periodic images of each stage's fitted dipole are removed by this study's own model of layered dielectrics. Every functional's start, top and end were solved with a search for lower electronic states. This is one step at one site of one model, and another mechanism can be lower. The energies have no vibrations, tunnelling or temperature.", "known_errors": "Against 10 measured activation energies of H₂'s reaction with dangling bonds and of the H's loss, with zero-point terms, HSE06 was 0.35 eV off on average (16% of their size). That missed our marks, but beat predicting no change between like cases. The others' mean misses were: HISS 0.36 eV (17%), r²SCAN 0.39 eV (18%). At the Si and Ge of a channel, its barriers counted from H₂ in the gas were on average 0.33 eV too low (21%), and its energies to free an H atom 0.48 eV too high (18%). Some of the measured barriers count from H₂ dissolved in the oxide, which could move that first error by 0.1 eV (6%) either way. Those are all in Si, SiGe, SiC or SiO₂, and no other material's, passivant's or step's energy was checked. In 162 cases drawn at random, a wider search from another seed found a top over 0.1 eV lower in r²SCAN for 11, by up to 1.05 eV (65% of its barrier). In 124 cases, VASP's r²SCAN barrier on the same structures differed by 0.01 eV on average (0.9%). A site alone was relaxed once from the clean stack's structure, with no search for lower forms. ", "notes": ["In HSE06 and r²SCAN the H that is given off ends bonded to Ga136, and not as a free atom.", "In HSE06, HISS, LC-ωPBE, r²SCAN, r²SCAN+rVV10 and RPBE the start has an electron in the stack's own bands, or on atoms further from the site. Its energy then may depend on this thin cell, so no barrier or reaction energy uses it."], "conventions": "The reaction energy is the end's less the start's. Each is this route's own local minimum, with the reactants or the products side by side, and their lowest form can lie well under it. Atoms keep their numbers in the clean stack, but for added ones and the site's own H, which follow those, and z runs across the layers. Each near atom is given in one periodic image, so a bond may cross the cell's edge. An IAO charge is an atom's charge in our DFT code's intrinsic atomic orbitals.", "bonds_in_HSE06": {"broken": ["N286–H289"], "formed": ["Ga136–H289", "Al199–N286"]}, "reverse_barrier_eV": {"HSE06": 0.4, "HISS": 0.4, "LC-ωPBE": 0.44, "r²SCAN": 0.38, "r²SCAN+rVV10": 0.38, "RPBE": 0.34}, "eV over the neutral dangling bond alone and NH₃ in the gas": {"top": {"HSE06": 2.38, "HISS": 2.28, "LC-ωPBE": 2.17, "r²SCAN": 2.03, "r²SCAN+rVV10": 1.7, "RPBE": 3.11}, "end": {"HSE06": 1.98, "HISS": 1.89, "LC-ωPBE": 1.73, "r²SCAN": 1.64, "r²SCAN+rVV10": 1.32, "RPBE": 2.77}}, "paths": {"HSE06": {"distance_along_it_angstrom": [0.0, 0.85, 1.67, 2.37, 3.19, 3.96, 4.74], "uncorrected_energy_eV": [0.0, 0.18, 0.43, 1.42, 1.53, 1.29, 1.13], "lengths_angstrom": {"Ga136–H289": [3.9, 3.38, 2.87, 2.19, 2.04, 1.93, 1.86], "Al199–N286": [3.38, 3.28, 3.16, 3.06, 2.76, 2.25, 2.07], "N286–H289": [1.02, 1.01, 1.01, 1.4, 1.95, 2.29, 2.64]}}, "r²SCAN": {"distance_along_it_angstrom": [0.0, 0.89, 1.81, 2.6, 3.36, 4.15, 4.8], "uncorrected_energy_eV": [0.0, 0.16, 0.43, 1.44, 1.47, 1.21, 1.08], "lengths_angstrom": {"Ga136–H289": [3.9, 3.36, 2.78, 2.04, 1.94, 1.87, 1.85], "Al199–N286": [3.38, 3.27, 3.15, 3.1, 2.78, 2.26, 2.07], "N286–H289": [1.02, 1.01, 1.01, 1.64, 2.05, 2.36, 2.6]}}}, "hydrogen's_vibrations_in_r²SCAN": {"moving_atoms_with_all_others_held": ["H289"], "harmonic_modes_per_cm": {"start": [1146, 1281, 3069], "top": [515, 580, 755], "end": [436, 593, 856]}, "note": "The top's unstable mode needs atoms that are held here, so it isn't among these, and the top's zero-point term keeps a mode too many.", "zero_point_energy_to_add_eV": {"barrier": {"H": -0.226, "D": -0.16}, "reverse_barrier": {"H": -0.002, "D": -0.002}, "reaction_energy": {"H": -0.224, "D": -0.158}}}, "rates": {"about": "Estimates as (kT/h) exp(−barrier/kT), with any zero-point term above, and with no entropy or tunnelling. They are for atoms that already lie as at that end, so the supply of a reactant isn't in them. A barrier under 0.15 eV has none, nor has a path with no top between its ends, or an end that is held or that lies over a dip. The isotope ratio is from the harmonic partition functions of the modes above. An error of 0.1 eV is a factor of 18 at 125 °C, and of 6 at 400 °C.", "reverse at 125 °C": {"log10_per_second": {"HSE06": 7.9, "HISS": 7.9, "LC-ωPBE": 7.4, "r²SCAN": 8.1, "r²SCAN+rVV10": 8.1, "RPBE": 8.6}, "spread_in_decades": 1.2, "rate_over_that_with_D_for_every_moving_H": 1.0}, "reverse at 400 °C": {"log10_per_second": {"HSE06": 10.2, "HISS": 10.2, "LC-ωPBE": 9.9, "r²SCAN": 10.3, "r²SCAN+rVV10": 10.3, "RPBE": 10.6}, "spread_in_decades": 0.7, "rate_over_that_with_D_for_every_moving_H": 1.0}}, "electrons_in_HSE06": {"gap of Al₀.₂₅Ga₀.₇₅N, eV": 3.71, "start": {"iao_charges": {"N286": -0.72, "H287": 0.32, "H288": 0.32, "H289": 0.3, "Ga144": 0.88}, "hirshfeld_spins": {"Ga149": 0.02, "Ga136": 0.02, "Ga139": 0.01, "N121": 0.01}}, "top": {"iao_charges": {"N286": -0.78, "H287": 0.3, "H288": 0.28, "H289": 0.03, "Ga144": 0.86}, "hirshfeld_spins": {"H289": 0.39, "N286": 0.17, "Ga136": 0.08, "O151": 0.08}, "localised orbitals over the valence edge of Al₀.₂₅Ga₀.₇₅N": [{"eV": 0.16, "spin": "down", "filling": 1.0, "largest_shares": {"N286": 0.36, "O272": 0.13, "N126": 0.08, "H289": 0.07}}, {"eV": 0.64, "spin": "up", "filling": 1.0, "largest_shares": {"N286": 0.28, "H289": 0.26, "N135": 0.06, "O151": 0.06}}, {"eV": 3.33, "spin": "down", "filling": 0.0, "largest_shares": {"H289": 0.43, "N286": 0.11, "O151": 0.07}}]}, "end": {"iao_charges": {"N286": -0.79, "H287": 0.3, "H288": 0.29, "H289": 0.03, "Ga144": 0.88}, "hirshfeld_spins": {"H289": 0.35, "O151": 0.3, "Ga136": 0.09}, "localised orbitals over the valence edge of Al₀.₂₅Ga₀.₇₅N": [{"eV": 0.46, "spin": "up", "filling": 1.0, "largest_shares": {"H289": 0.4, "O151": 0.27}}, {"eV": 3.54, "spin": "down", "filling": 0.0, "largest_shares": {"H289": 0.37, "O151": 0.24, "Ga136": 0.06}}]}}, "ends_in_HSE06": {"start": [{"atom": "N286", "bonds_angstrom": {"H289": 1.022, "H288": 1.026, "H287": 1.031, "Ga144": 1.967}, "bond_angles_degrees": [104.7, 105.6, 108.5, 110.6, 111.0, 115.8]}, {"atom": "H287", "bonds_angstrom": {"N286": 1.031}}, {"atom": "H288", "bonds_angstrom": {"N286": 1.026}}, {"atom": "H289", "bonds_angstrom": {"N286": 1.022}}, {"atom": "Ga144", "bonds_angstrom": {"N135": 1.937, "N126": 1.938, "N130": 1.948, "N286": 1.967}, "bond_angles_degrees": [93.7, 94.0, 109.3, 112.3, 120.3, 126.7]}], "end": [{"atom": "N286", "bonds_angstrom": {"H287": 1.013, "H288": 1.017, "Ga144": 1.89, "Al199": 2.066}, "bond_angles_degrees": [103.6, 105.3, 107.2, 107.5, 108.7, 122.8]}, {"atom": "H287", "bonds_angstrom": {"N286": 1.013}}, {"atom": "H288", "bonds_angstrom": {"N286": 1.017}}, {"atom": "H289", "bonds_angstrom": {"Ga136": 1.855}}, {"atom": "Ga144", "bonds_angstrom": {"N286": 1.89, "N130": 1.943, "N135": 1.944, "N126": 1.955}, "bond_angles_degrees": [101.5, 102.0, 110.2, 111.6, 114.9, 115.3]}]}, "near_atoms_in_HSE06_angstrom": {"start": {"H289": [-1.75, -0.33, 0.97], "N286": [-2.02, -0.96, 0.22], "Ga136": [1.32, -1.02, -1.33], "H287": [-1.41, -1.78, 0.34], "O163": [0.31, 2.17, 0.4], "O151": [1.53, -1.55, 0.5], "Ga144": [-1.85, -0.24, -1.6], "N135": [-0.43, -1.46, -2.09], "Al199": [-1.3, 2.16, 1.3], "N121": [1.67, 0.84, -1.99], "O272": [-1.34, 0.57, 2.16], "Al186": [0.13, -0.34, 2.8], "H288": [-2.97, -1.3, 0.4], "N130": [-1.34, 1.58, -2.1], "O225": [1.88, -0.01, 2.61], "O176": [-0.2, -2.04, 2.58], "O165": [-0.6, -3.33, 0.3], "Al275": [0.92, -3.12, 1.47], "Al230": [2.94, -1.16, 1.67], "Ga150": [-0.91, -3.25, -1.57], "O160": [-2.75, 2.5, 0.27], "N126": [-3.69, -0.64, -2.08], "Al271": [-3.03, 0.35, 3.01], "O162": [-4.41, -2.32, 0.22], "Al211": [-1.54, -4.62, 1.06], "Al147": [-4.13, -2.41, -1.55], "N99": [-1.83, -0.14, -4.6], "O171": [-4.48, -0.4, 2.34], "O232": [-2.7, -3.66, 2.26], "Ga140": [-5.0, 0.68, -1.48], "Ga111": [-3.64, -0.65, -4.04], "O155": [-5.34, 1.18, 0.36], "Al228": [-5.57, -1.47, 1.39]}, "top, those over 0.1 Å from the start": {"H289": [0.0, 0.0, 0.0], "N286": [-1.89, -0.46, 0.19], "Ga136": [1.26, -0.96, -1.27], "H287": [-1.47, -1.33, 0.5], "O151": [1.61, -1.63, 0.51], "Al199": [-1.32, 2.01, 1.29], "O272": [-1.35, 0.6, 2.41], "H288": [-2.8, -0.38, 0.63]}, "end, those over 0.1 Å from the start": {"H289": [0.63, -0.33, 0.3], "N286": [-1.97, 0.14, 0.26], "Ga136": [1.27, -0.92, -1.33], "H287": [-1.49, -0.64, 0.68], "O151": [1.64, -1.67, 0.54], "Ga144": [-1.86, -0.06, -1.62], "N135": [-0.49, -1.37, -2.07], "Al199": [-1.42, 1.87, 1.23], "O272": [-1.31, 0.55, 2.55], "Al186": [0.13, -0.41, 2.96], "H288": [-2.95, -0.04, 0.48], "N130": [-1.35, 1.72, -2.19], "O176": [-0.19, -2.1, 2.66], "Ga150": [-0.94, -3.15, -1.49], "O160": [-2.82, 2.69, 0.26]}}, "other_routes_in_r²SCAN": ["Its top lies 0.02 eV under the given one's."], "run_times": ["r²SCAN relaxation in our DFT code (285 atoms): 55 s on 16 vCPUs (AMD EPYC).", "r²SCAN single point with a search for lower states in our DFT code, 5 runs (284 to 288 atoms): 111 to 814 s each on 16 vCPUs (AMD EPYC, Intel Xeon).", "sketches of the reaction's routes from a model of springs: 4 s on 2 vCPUs (AMD EPYC).", "searches for saddles and their ends with a learned potential, and not DFT (288 atoms): 86 s on one shared H100.", "r²SCAN single point in our DFT code, 2 runs (288 atoms): 86 to 167 s each on 16 vCPUs (AMD EPYC 9755, Intel Xeon).", "r²SCAN relaxation of a reaction's end in our DFT code, 5 runs (284 to 288 atoms): 161 to 519 s each on 16 vCPUs (AMD EPYC, Intel Xeon).", "r²SCAN elastic band in our DFT code, 2 runs (288 atoms): 1,313 to 3,286 s each on 32 vCPUs (AMD EPYC, Intel Xeon).", "HSE06 relaxation in our DFT code (285 atoms): 322 s on 16 vCPUs (AMD EPYC).", "HSE06 single point with a search for lower states in our DFT code, 2 runs (284 to 285 atoms): 33 to 36 s each on one H200.", "HSE06 relaxation of a reaction's end in our DFT code, 2 runs (288 atoms): 20 to 27 s each on one H100.", "HSE06 elastic band in our DFT code (288 atoms): 262 s on one H100.", "HSE06 single point with a search for lower states in our DFT code, 3 runs (288 atoms): 41 s each on one H100.", "HSE06 relaxation of a reaction's end in our DFT code (284 atoms): 20 s on one H200.", "HISS single point with a search for lower states in our DFT code, 3 runs (288 atoms): 52 to 53 s each on one H100.", "HISS single point with a search for lower states in our DFT code, 2 runs (284 to 285 atoms): 48 to 59 s each on one H200.", "RPBE single point with a search for lower states in our DFT code, 5 runs (284 to 288 atoms): 128 to 269 s each on 16 vCPUs (AMD EPYC, Intel Xeon).", "r²SCAN+rVV10 single point with a search for lower states in our DFT code, 5 runs (284 to 288 atoms): 195 to 322 s each on 16 vCPUs (AMD EPYC, Intel Xeon).", "LC-ωPBE single point with a search for lower states in our DFT code, 3 runs (288 atoms): 77 to 97 s each on one H100.", "LC-ωPBE single point with a search for lower states in our DFT code, 2 runs (284 to 285 atoms): 64 to 73 s each on one H200.", "r²SCAN displacements of hydrogen in our DFT code, 3 runs (288 atoms): 475 to 1,383 s each on 16 vCPUs (Intel Xeon)."]}